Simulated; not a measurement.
{"formula": "La2MnVO6", "space_group": "P2_1/c", "property": "a calculation that gave no result", "of": {"calculation": "spin-polarised G₀W₀", "settings": {"start": "r²SCAN"}}, "method": {"name": "spin-polarised G₀W₀, for the crystal as relaxed in r²SCAN+U (U = 1.7 eV on Mn and 1 eV on V)", "program": "VASP 6.6.1"}, "notes": ["The remaining notes are on the crystal's structure and ground state.", "In our tests on oxides, the gap in r²SCAN with a U missed measured ones by 0.5 eV on average, and was about as often too wide as too narrow.", "r²SCAN+U can choose the wrong magnetic order, or give one to a crystal that really has none."], "caution": "The crystal's structure or ground state is in some doubt; see the notes after the results.", "structure": {"cell": {"a": 5.587, "b": 5.614, "c": 9.729, "beta": 125.02}, "sites": [["La", "4e", 0.256, 0.0417, 0.7486], ["Mn", "2a", 0, 0, 0], ["V", "2d", 0.5, 0, 0.5], ["O", "4e", 0.1749, 0.0206, 0.2599], ["O", "4e", 0.2614, 0.6968, 0.0437], ["O", "4e", 0.3537, 0.2246, 0.0467]], "relaxed_in": "r²SCAN+U (U = 1.7 eV on Mn and 1 eV on V)", "starting_structure": "a calculated one from the Materials Project"}, "ground_state": {"method": "r²SCAN+U", "program": "our DFT code", "energy_above_hull_meV_per_atom": 0, "magnetic_order": "ferromagnetic", "kind_of_order_is_decided_in_this_method": false}, "notes_on_the_results": {"notes": ["In the starting functional the electrons settled in another magnetic state.", "The remaining notes are on the crystal's structure and ground state.", "The magnetic order is undecided, since the lowest states are too close to rank with confidence.", "The gap depends on the order: in r²SCAN+U and on the same k-points, another state, with opposed spins and no net moment, has a gap that is 0.09 eV wider."]}, "run_times": {"this_calculation": ["VASP, G₀W₀@r²SCAN quasiparticle energies with ground states in r²SCAN+U and r²SCAN, 3 runs (20 atoms, 656 bands, 100 eV screening cutoff, spin-polarised): from 7.8 min (2 k-points) to 47 min (2×2×2 k-mesh) on 16 vCPUs, summing to 95 min.", "VASP, G₀W₀@r²SCAN quasiparticle energies with ground states in r²SCAN+U and r²SCAN (20 atoms, 2 k-points, 2,464 bands, 260 eV screening cutoff, spin-polarised): 40 min on 32 vCPUs (Intel Xeon).", "VASP, G₀W₀@r²SCAN+U quasiparticle energies with their ground state (20 atoms, 2 k-points, 656 bands, 100 eV screening cutoff, spin-polarised): 8.0 min on 16 vCPUs (Intel Xeon).", "VASP, G₀W₀@r²SCAN+U quasiparticle energies with their ground state (20 atoms, 2 k-points, 2,464 bands, 260 eV screening cutoff, spin-polarised): 46 min on 32 vCPUs (AMD EPYC).", "Together these used 74 vCPU-hours."]}}